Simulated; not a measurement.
{"formula": "Hf(CN2)2", "space_group": "Pbcn", "property": "Bader charges", "method": {"name": "r²SCAN, with Bader's analysis of the density", "program": "our DFT code", "known_error": "In our tests on over 100 crystals, our DFT code's and VASP's mean charges of an element differed by 0.01 e in the median, and by about 0.3 e at most, in perchlorates, where our DFT code's match a calculation with all the electrons."}, "notes": ["Sites are numbered by element in the order of the structure's list, and are given only where an element's atoms differ by 0.05 e or more.", "A Bader charge is not an oxidation state: in a salt it's usually smaller, and in an alloy it also counts how the atoms share the space.", "Our own script averages the atoms' charges, and gives any maximum of the density on a bond between two like atoms of a non-metal or metalloid to those atoms.", "The values leave out spin–orbit coupling.", "The remaining notes are on the crystal's structure and ground state.", "The gap in r²SCAN is typically 20 to 30% too narrow, by our tests."], "structure": {"cell": {"a": 9.234, "b": 8.236, "c": 5.945}, "sites": [["Hf", "4c", 0, 0.1135, 0.25], ["C", "8d", 0.2353, 0.1449, 0.6118], ["N", "8d", 0.1208, 0.0744, 0.5607], ["N", "8d", 0.1546, 0.2872, 0.1579]], "relaxed_in": "r²SCAN", "starting_structure": "a calculated one from the Open Quantum Materials Database"}, "values": {"mean_charges_e": {"Hf": 2.66, "C": 1.88, "N": -1.6}, "charges_of_unlike_sites_e": {"N1": -1.65, "N2": -1.56}, "mean_basin_volumes_Å3": {"Hf": 10.8, "C": 6.7, "N": 18.6}}, "ground_state": {"method": "r²SCAN", "program": "our DFT code", "energy_above_hull_meV_per_atom": 25, "magnetic_order": "none"}, "notes_on_the_results": {"notes": ["The basins leave out 13% of the cell, where the density is under 0.001 electrons per bohr³."]}, "run_times": {"this_property": ["Our DFT code, r²SCAN single point with Bader charges (28 atoms, 90 k-points): 16 s on 16 vCPUs (AMD EPYC)."]}}